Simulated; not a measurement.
{"material": "amorphous HfO₂", "defect": "interstitial Au", "method": "These results are calculated by density functional theory, in the hybrid HSE06 unless a key names another functional. The film is modelled by 6 periodic cells, with no surface, which were chosen from 12 for a low energy and a wide gap. First the learned potential PET-MAD-S 1.6 quenched them from the melt at about 70 K/ps, with springs to keep hot anions from pairing. r²SCAN then aged each by keeping whichever of over 100 local disturbances lowered it, and r²SCAN+rVV10 relaxed it to zero stress. Plain r²SCAN then relaxed its atoms once more. Each site is a random hollow of a cell. The film only relaxes about the defect, and isn't melted or annealed with it, so an impurity that was there during growth may be bonded otherwise. The search can move the defect by a bond or more, and to another place at each charge. Our plane-wave PAW DFT code relaxed each charge at fixed volume and spin, first in r²SCAN (500 eV) from distorted starts and from the neighbouring charges' structures, and then in HSE06 (450 eV) from the best of those, at Γ. Spin–orbit coupling and zero-point motion are left out. Charged cells have Kumagai and Oba's correction, and vertical levels that of Gake et al., both in our own code, with the film's dielectric constants from perturbation theory in r²SCAN, at Γ in one to three of its cells.", "known_error": "In our tests, mostly on vacancies, H and main-group guests in oxides and nitrides, a site's thermodynamic level in HSE06 moved by 0.05 eV in VASP at the same structures (root mean square), by 0.2 in a cell four times as large, and by 0.2 with 60% more starts, which moved a mean of six sites by 0.1. Most hardly moved, and a few by 1 eV or more. Those starts moved HSE06's vertical levels by 0.4 eV, and formation energies in both HSE06 and r²SCAN by 0.2, apart from two sites in Si₃N₄. Where we compared them, HSE06's gaps of such cells lay from about 1.5 eV under measured ones (SiO₂ and AlN) to about 1 over (Nb₂O₅), so whether a level near an edge is in a real film's gap isn't settled.", "check_against_measurements": "In HSE06, eleven vertical levels in amorphous oxides were 0.9 eV from measured absorption, photoemission and detrapping energies (root mean square), which misses our bar of 0.6, though an absorption also has the attraction that these leave out. The error in a change was 1.2 eV, against 2.1 for predicting none. HSE06's thermodynamic levels in two silicate glasses failed against redox potentials in melts: under 80% of pairs were in order, and changes were worse than predicting none. A melt compensates each charge and these cells don't, and the errors follow the defect's charge, by about 1 eV for each unit.", "definitions": "A level is the Fermi level at which two relaxed charges are equal in energy, whatever barrier lies between them. A vertical level keeps the atoms of its first charge, and has no attraction between electron and hole. Each method's edges are its own highest filled and lowest empty levels of the same cell with nothing added. They can be tail states, and they and the film's own traps can lie on the miscoordinated atoms that a fast quench leaves. U is the level at which a charge gains an electron less that at which it loses one. It is given only at sites where every carrier is on or beside the defect, and the spin on the Au changes in both steps with no bond between anions made or broken, so its mean needn't be the difference of the mean levels. A carrier counts as spread if under about half of it lies in a sphere of 15 atoms' volume. So small a cell can't hold a shallow, hydrogen-like state. A state with no unpaired electron is spin-restricted. Each method has its own state of each charge, which is the lowest that it found, except that one with a spread carrier has to be 0.7 eV lower to count, and one with a carrier trapped elsewhere 0.5 eV. Charges that weren't tried can be lower, as the film itself can trap further carriers. A bond is any contact within 0.45 Å of the covalent radii's sum that no third atom bridges at over 80°. Formation energies have the Fermi level at the method's own valence edge, and exchange atoms with fcc Au. They leave out what the glass itself gained, where undoing the defect shows a gain. If the Au held all the change, its formal valence would be the charge. An atom's spin or share is that in its Voronoi cell.", "charges_tried": ["+3", "+2", "+1", "0", "−1"], "site": "4 of 6", "place_angstrom": [4.58, 0.83, 9.05], "the_host_cells_atoms_by_number_of_bonds_in_r2scan": {"Hf": {"5": 1, "6": 12, "7": 23}, "O": {"2": 1, "3": 48, "4": 23}}, "structure_before_relaxing_made_from_the_r2scan_host": {"lattice_angstrom": [[10.731, 0.354, -0.204], [0.352, 11.184, -0.263], [-0.196, -0.263, 11.079]], "positions_angstrom": {"Hf1": [8.15, 4.39, 10.36], "Hf2": [6.52, 8.17, 0.96], "Hf3": [5.05, 9.75, 4.28], "Hf4": [5.68, 4.62, 1.51], "Hf5": [9.13, 2.59, 6.93], "Hf6": [9.93, 0.0, 9.22], "Hf7": [9.82, 0.9, 3.98], "Hf8": [9.76, 9.43, 1.29], "Hf9": [4.0, 7.22, 2.78], "Hf10": [4.37, 0.43, 7.4], "Hf11": [1.1, 4.89, 3.71], "Hf12": [6.21, 9.71, 9.57], "Hf13": [2.88, 9.16, 7.96], "Hf14": [6.88, 1.65, 9.15], "Hf15": [8.8, 4.62, 2.67], "Hf16": [0.75, 5.02, 8.54], "Hf17": [2.84, 2.95, 1.49], "Hf18": [4.22, 3.53, 9.6], "Hf19": [8.93, 1.56, 1.19], "Hf20": [5.09, 0.73, 1.25], "Hf21": [7.72, 10.66, 6.11], "Hf22": [0.79, 6.07, 0.69], "Hf23": [3.02, 6.62, 5.92], "Hf24": [1.5, 8.84, 3.81], "Hf25": [3.48, 6.77, 10.52], "Hf26": [1.32, 0.41, 6.57], "Hf27": [8.81, 7.66, 9.38], "Hf28": [3.44, 3.35, 5.3], "Hf29": [8.58, 8.11, 4.08], "Hf30": [6.67, 1.88, 3.67], "Hf31": [6.2, 4.93, 4.94], "Hf32": [9.03, 5.56, 6.01], "Hf33": [1.25, 0.03, 1.23], "Hf34": [10.7, 8.42, 6.75], "Hf35": [1.67, 1.64, 9.66], "Hf36": [5.88, 6.75, 8.15], "O37": [5.63, 9.95, 0.49], "O38": [5.1, 6.67, 1.01], "O39": [7.47, 6.11, 9.5], "O40": [10.81, 1.42, 2.28], "O41": [2.19, 3.48, 8.79], "O42": [7.95, 0.95, 5.09], "O43": [9.07, 11.05, 2.36], "O44": [10.54, 1.93, 5.62], "O45": [8.76, 2.49, 3.21], "O46": [7.03, 6.04, 6.59], "O47": [2.13, 6.72, 3.82], "O48": [0.91, 9.97, 7.49], "O49": [4.83, 2.74, 2.04], "O50": [7.5, 5.55, 1.09], "O51": [7.88, 6.13, 4.14], "O52": [3.53, 10.28, 5.97], "O53": [2.49, 0.38, 8.3], "O54": [5.38, 7.78, 9.98], "O55": [5.5, 0.1, 5.78], "O56": [1.67, 4.58, 1.75], "O57": [1.22, 2.21, 0.44], "O58": [6.34, -0.13, 8.14], "O59": [2.55, 7.16, 1.2], "O60": [5.06, 2.26, 8.2], "O61": [8.18, 8.28, 2.1], "O62": [4.12, 7.58, 7.42], "O63": [6.98, 1.55, 1.65], "O64": [10.22, 4.3, 7.11], "O65": [2.44, 3.2, 3.6], "O66": [2.91, 1.73, 6.24], "O67": [9.73, 9.28, 8.5], "O68": [1.78, 5.71, 10.11], "O69": [10.23, 11.03, 0.0], "O70": [3.05, 0.75, 1.72], "O71": [9.72, 6.76, 7.74], "O72": [7.91, 3.78, 5.74], "O73": [10.1, 5.19, 10.02], "O74": [3.5, 1.85, 10.62], "O75": [8.49, 0.78, 7.7], "O76": [9.36, 9.54, 5.64], "O77": [4.84, 5.41, 3.28], "O78": [4.58, 10.01, 8.48], "O79": [1.73, 8.3, 5.84], "O80": [1.09, 10.66, 4.57], "O81": [3.34, 9.27, 3.18], "O82": [6.86, 3.97, 3.11], "O83": [3.91, 4.5, 0.41], "O84": [5.89, 0.49, 10.49], "O85": [5.64, 8.46, 2.71], "O86": [1.08, 9.51, 1.84], "O87": [5.39, 2.95, 4.89], "O88": [10.1, 4.61, 4.29], "O89": [6.19, 3.38, 10.49], "O90": [7.15, 8.39, 8.21], "O91": [10.33, 7.99, -0.09], "O92": [2.65, 8.36, 9.71], "O93": [4.42, 7.64, 4.81], "O94": [6.98, 9.12, 4.89], "O95": [10.78, 1.75, 8.21], "O96": [1.06, -0.29, 10.27], "O97": [4.49, 5.06, 6.08], "O98": [8.91, 12.51, 9.95], "O99": [8.02, 9.16, -0.31], "O100": [4.52, 5.47, 9.13], "O101": [-0.42, 8.39, 3.39], "O102": [1.52, 6.6, 7.56], "O103": [5.43, 0.21, 3.24], "O104": [2.0, 4.79, 5.6], "O105": [8.94, 3.34, 11.97], "O106": [10.29, 6.02, 2.15], "O107": [8.04, 3.32, 8.59], "O108": [10.03, 7.14, 5.25], "Au109": [4.58, 0.83, 9.05]}}, "gap_in_hse06_ev": 5.55, "gap_in_r2scan_ev": 4.42, "levels": [{"charges": "+3/+2", "above_valence_edge_in_hse06_ev": 1.75, "below_conduction_edge_in_hse06_ev": 3.8, "above_valence_edge_in_r2scan_ev": 1.05}, {"charges": "+2/+1", "above_valence_edge_in_hse06_ev": 1.45, "below_conduction_edge_in_hse06_ev": 4.1, "above_valence_edge_in_r2scan_ev": 0.78}, {"charges": "+1/0", "above_valence_edge_in_hse06_ev": 3.69, "below_conduction_edge_in_hse06_ev": 1.86, "above_valence_edge_in_r2scan_ev": 2.81}, {"charges": "0/−1", "above_valence_edge_in_hse06_ev": 3.35, "below_conduction_edge_in_hse06_ev": 2.2, "above_valence_edge_in_r2scan_ev": 2.5}, {"charges": "+3/+1", "above_valence_edge_in_hse06_ev": 1.6, "below_conduction_edge_in_hse06_ev": 3.95, "above_valence_edge_in_r2scan_ev": 0.92}, {"charges": "+1/−1", "above_valence_edge_in_hse06_ev": 3.52, "below_conduction_edge_in_hse06_ev": 2.03, "above_valence_edge_in_r2scan_ev": 2.65}], "vertical_levels": [{"from_charge": "+3", "to_charge": "+2", "above_valence_edge_in_hse06_ev": 3.25, "below_conduction_edge_in_hse06_ev": 2.3}, {"from_charge": "+2", "to_charge": "+3", "above_valence_edge_in_hse06_ev": 0.33, "below_conduction_edge_in_hse06_ev": 5.22}, {"from_charge": "+2", "to_charge": "+1", "above_valence_edge_in_hse06_ev": 3.16, "below_conduction_edge_in_hse06_ev": 2.39}, {"from_charge": "+1", "to_charge": "+2", "above_valence_edge_in_hse06_ev": -0.2, "below_conduction_edge_in_hse06_ev": 5.75, "notes_on_hse06": ["Here it lies within the valence band."]}, {"from_charge": "+1", "to_charge": "0", "above_valence_edge_in_hse06_ev": 5.04, "below_conduction_edge_in_hse06_ev": 0.51}, {"from_charge": "0", "to_charge": "+1", "above_valence_edge_in_hse06_ev": 2.41, "below_conduction_edge_in_hse06_ev": 3.14}, {"from_charge": "0", "to_charge": "−1", "above_valence_edge_in_hse06_ev": 4.51, "below_conduction_edge_in_hse06_ev": 1.04}, {"from_charge": "−1", "to_charge": "0", "above_valence_edge_in_hse06_ev": 2.22, "below_conduction_edge_in_hse06_ev": 3.33}], "u_by_charge_in_hse06_ev": {"+2": -0.3, "+1": 2.24, "0": -0.34}, "states_in_hse06": [{"charge": "+3", "unpaired_electrons": 0, "carriers": "on or beside the defect", "lowest_of_the_charges_tried_at_fermi_levels": "below 1.60 eV", "formation_energy_in_r2scan_ev": -1.44, "correction_included_in_hse06_ev": 1.67, "bonds_of_the_added_Au": "O at 1.97, O at 1.99, O at 2.03, O at 2.05 Å", "unpaired_electrons_tried_in_either_method": [0, 2], "starts": {"HSE06": 1, "r²SCAN": 18}, "largest_force_ev_per_angstrom": 0.032, "relaxed_positions_of_atoms_that_moved_over_0.15_angstrom": {"Hf2": [6.86, 7.61, 0.85], "Hf3": [5.34, 9.69, 3.92], "Hf9": [4.09, 7.1, 2.77], "Hf12": [6.05, 9.66, 9.6], "Hf17": [2.77, 3.12, 1.52], "Hf20": [4.98, 0.95, 1.14], "Hf22": [0.6, 5.99, 0.63], "Hf24": [1.64, 8.94, 3.77], "Hf25": [3.61, 6.41, 10.49], "Hf29": [8.76, 8.06, 4.03], "Hf33": [1.19, 0.32, 1.27], "Hf35": [1.58, 1.77, 9.67], "O37": [4.89, 10.27, 0.18], "O38": [5.11, 6.46, 1.0], "O40": [10.67, 1.55, 2.29], "O52": [3.28, 10.26, 6.24], "O53": [2.54, 0.77, 8.3], "O54": [5.39, 7.65, 10.08], "O55": [5.41, -0.15, 5.71], "O56": [1.83, 4.9, 1.81], "O57": [1.17, 2.42, 0.49], "O59": [2.56, 7.33, 1.2], "O61": [8.37, 8.17, 2.06], "O63": [6.88, 1.69, 1.63], "O65": [2.35, 3.33, 3.61], "O66": [2.94, 1.68, 6.07], "O70": [2.94, 0.97, 1.85], "O78": [4.43, 10.04, 8.51], "O81": [3.48, 9.31, 2.74], "O84": [6.02, 0.38, 10.53], "O85": [5.79, 8.33, 2.41], "O86": [1.1, 9.71, 1.85], "O92": [2.83, 8.3, 9.91], "O93": [4.37, 7.88, 4.66], "O94": [7.13, 9.1, 4.67], "O96": [1.03, -0.14, 10.33], "O99": [7.87, 9.11, -0.28], "O100": [4.57, 5.35, 9.03], "O101": [-0.24, 8.4, 3.38], "O102": [1.66, 6.79, 7.65], "O103": [5.44, 0.21, 3.08], "Au109": [2.85, -2.34, 12.04]}}, {"charge": "+2", "unpaired_electrons": 1, "carriers": "on or beside the defect", "formation_energy_in_r2scan_ev": -0.39, "correction_included_in_hse06_ev": 0.93, "bonds_of_the_added_Au": "O at 2.07, O at 2.13, O at 2.22, O at 2.32, Hf at 2.88 Å", "atoms_with_most_spin": [{"atom": "Au109", "spin": 0.5}, {"atom": "O92", "spin": 0.15, "from_the_added_atom_angstrom": 2.1, "bonds": "Hf at 2.06, Hf at 2.07, Au at 2.13 Å"}, {"atom": "O37", "spin": 0.13, "from_the_added_atom_angstrom": 2.1, "bonds": "Hf at 2.03, Au at 2.07, Hf at 2.11 Å"}, {"atom": "O81", "spin": 0.1, "from_the_added_atom_angstrom": 2.2, "bonds": "Hf at 2.06, Hf at 2.15, Au at 2.22, Hf at 2.27 Å"}], "other_minima": [{"uncorrected_energy_over_this_in_hse06_ev": 0.28, "unpaired_electrons": 1}], "unpaired_electrons_tried_in_either_method": [1], "starts": {"HSE06": 2, "r²SCAN": 15}, "largest_force_ev_per_angstrom": 0.016, "relaxed_positions_of_atoms_that_moved_over_0.15_angstrom": {"Hf2": [6.79, 7.68, 0.87], "Hf3": [5.27, 9.69, 3.99], "Hf20": [5.03, 0.87, 1.14], "Hf25": [3.55, 6.52, 10.5], "Hf29": [8.72, 8.08, 4.04], "Hf33": [1.18, 0.27, 1.24], "O37": [5.21, 10.12, 0.3], "O38": [5.09, 6.49, 0.99], "O40": [10.69, 1.53, 2.3], "O52": [3.32, 10.26, 6.19], "O53": [2.52, 0.65, 8.31], "O55": [5.41, -0.11, 5.73], "O61": [8.32, 8.21, 2.07], "O70": [2.97, 0.89, 1.81], "O81": [3.43, 9.29, 2.95], "O85": [5.75, 8.33, 2.47], "O92": [2.75, 8.3, 9.83], "O93": [4.42, 7.75, 4.71], "O94": [7.1, 9.09, 4.71], "O102": [1.61, 6.73, 7.62], "Au109": [2.83, -2.2, 12.06]}}, {"charge": "+1", "unpaired_electrons": 0, "carriers": "on or beside the defect", "lowest_of_the_charges_tried_at_fermi_levels": "above 1.60 eV and below 3.52 eV", "formation_energy_in_r2scan_ev": 0.4, "correction_included_in_hse06_ev": 0.4, "bonds_of_the_added_Au": "O at 2.06, O at 2.10, Hf at 2.90 Å", "unpaired_electrons_tried_in_either_method": [0, 2], "starts": {"HSE06": 1, "r²SCAN": 15}, "largest_force_ev_per_angstrom": 0.027, "relaxed_positions_of_atoms_that_moved_over_0.15_angstrom": {"Hf13": [2.9, 9.13, 7.79], "Hf25": [3.48, 6.61, 10.51], "O92": [2.54, 8.25, 9.62], "Au109": [3.17, -1.82, 11.32]}}, {"charge": "0", "unpaired_electrons": 1, "carriers": "on or beside the defect", "formation_energy_in_r2scan_ev": 3.2, "bonds_of_the_added_Au": "O at 2.27, O at 2.37, Hf at 2.73 Å", "atoms_with_most_spin": [{"atom": "Au109", "spin": 0.42}, {"atom": "O37", "spin": 0.13, "from_the_added_atom_angstrom": 2.4, "bonds": "Hf at 2.04, Hf at 2.09, Hf at 2.14, Au at 2.37 Å"}, {"atom": "O92", "spin": 0.1, "from_the_added_atom_angstrom": 2.3, "bonds": "Hf at 1.99, Hf at 2.03, Au at 2.27 Å"}], "unpaired_electrons_tried_in_either_method": [1], "starts": {"HSE06": 1, "r²SCAN": 14}, "largest_force_ev_per_angstrom": 0.026, "relaxed_positions_of_atoms_that_moved_over_0.15_angstrom": {"Hf13": [2.92, 9.14, 7.81], "O37": [5.97, 9.99, 0.59], "O70": [2.98, 0.96, 1.87], "O86": [1.06, 9.63, 1.95], "O92": [2.61, 8.21, 9.55], "Au109": [3.11, -1.72, 11.5]}}, {"charge": "−1", "unpaired_electrons": 0, "carriers": "on or beside the defect", "lowest_of_the_charges_tried_at_fermi_levels": "above 3.52 eV", "formation_energy_in_r2scan_ev": 5.7, "correction_included_in_hse06_ev": -0.22, "bonds_of_the_added_Au": "O at 2.42, Hf at 2.69, Hf at 2.75 Å", "unpaired_electrons_tried_in_either_method": [0], "starts": {"HSE06": 1, "r²SCAN": 18}, "largest_force_ev_per_angstrom": 0.033, "relaxed_positions_of_atoms_that_moved_over_0.15_angstrom": {"Hf13": [2.96, 9.16, 7.81], "Hf14": [6.73, 1.73, 9.31], "Hf20": [4.93, 0.67, 1.34], "O37": [6.29, 10.08, 0.67], "O58": [6.42, -0.01, 8.2], "O67": [9.85, 9.18, 8.54], "O70": [2.92, 1.05, 1.97], "O73": [10.0, 5.36, 10.01], "O74": [3.42, 1.99, 10.62], "O75": [8.68, 0.64, 7.59], "O78": [4.72, 9.93, 8.35], "O84": [5.61, 0.56, 10.48], "O86": [1.07, 9.64, 1.98], "O92": [2.58, 8.14, 9.44], "O98": [8.77, 12.32, 9.93], "O99": [8.15, 9.05, -0.36], "Au109": [3.14, -1.59, 11.41]}}]}